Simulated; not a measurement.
{"formula": "BaGdCuTe3", "space_group": "Cmcm", "property": "band gap and magnetic moments under pressure", "method": {"name": "r²SCAN+rVV10, from cells of slightly less and more volume with the shape and atoms relaxed, at 0 K", "program": "dft", "known_error": "In our tests of r²SCAN on nine mostly stiff crystals without moments, the gap's dE/d ln V was on average 1.0 eV from the measured one and its dE/dP 7 meV per GPa, though a soft crystal's error per GPa can be many times that, and those tests say nothing of a magnet's slopes."}, "notes": ["The slopes leave out spin–orbit coupling, which can change them.", "The remaining notes are on the crystal's structure and ground state.", "Without spin–orbit coupling, a narrow gap in r²SCAN+rVV10 of a compound of Sb, Te, Hg or Tl can be too wide as well as too narrow.", "With spin–orbit coupling a gap in r²SCAN+rVV10 is usually too narrow, so it needn't be nearer the real one than the gap without.", "r²SCAN+rVV10 can choose the wrong magnetic order, or give one to a crystal that really has none."], "caution": "Some of these results are doubtful; see the notes after them.", "structure": {"cell": {"a": 4.427, "b": 14.799, "c": 11.428}, "sites": [["Ba", "4c", 0, 0.2513, 0.25], ["Gd", "4a", 0, 0, 0], ["Cu", "4c", 0, 0.5331, 0.25], ["Te", "4c", 0, 0.9306, 0.25], ["Te", "8f", 0, 0.3618, 0.5633]], "relaxed_in": "r²SCAN+rVV10", "starting_structure": "a calculated one from the Materials Project"}, "values": {"gap_slope_with_pressure_meV_per_GPa": -48.7, "gap_slope_with_log_volume_eV": 1.99, "least_direct_gap_slope_with_log_volume_eV": 0.81, "log_moment_slope_with_log_volume": 0.01, "hydrostatic_bulk_modulus_GPa": 40.8}, "ground_state": {"method": "r²SCAN+rVV10", "program": "dft", "energy_above_hull_meV_per_atom": 0, "band_gap_eV": 0.78, "band_gap_with_spin_orbit_eV": 0.57, "magnetic_order": "antiferromagnetic", "kind_of_order_is_decided_in_this_method": false}, "notes_on_the_results": {"notes": ["With 2% less and more volume (steps of 0.02 in ln V), and the shape and atoms relaxed, in the same magnetic order, the pressure changes by +0.86 and −0.78 GPa, which is a bulk modulus of 40.8 GPa. Each 1% of volume changes a by 0.27%, b by 0.44% and c by 0.30%.", "The r²SCAN+rVV10 gap changes by −42 meV when squeezed and by +38 meV when stretched, so dE/d ln V is 1.99 eV and dE/dP is −48.7 meV per GPa.", "The least direct gap changes by −18 meV when squeezed and by +15 meV when stretched, so its dE/d ln V is 0.81 eV and its dE/dP is −19.9 meV per GPa.", "The integral of the spin density's size, which is 1.21 μB per atom, changes by −0.01% when squeezed and by +0.01% when stretched, so d ln m/d ln V is 0.01.", "A slope of under 1 eV in the volume is within the method's error, so even its sign is unsure.", "The remaining notes are on the crystal's structure and ground state.", "The magnetic order is undecided, since the lowest states are too close to rank with confidence.", "The gap depends on the order: in r²SCAN+rVV10 and on the same k-points, another state, with a net moment of 7.0 μB per formula unit, has a gap that is 0.20 eV narrower."]}, "run_times": {"this_property": ["r²SCAN+rVV10 relaxation in a fixed cell, 8 runs (12 atoms, 120 k-points, spin-polarised): from 29 s (2 steps) to 60 s (4 steps) on 16 vCPUs (AMD EPYC), summing to 5.6 min.", "r²SCAN+rVV10 single point with band energies, 3 runs (12 atoms, 120 k-points, bands at 71 k-points, spin-polarised): 27 to 34 s each on 16 vCPUs (AMD EPYC), summing to 94 s.", "Together these used 1.9 vCPU-hours."]}}